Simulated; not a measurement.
{"compound": "Zr(C7H15N2O)4", "formula": "C28H60N8O4Zr", "g_per_mol": 664.1, "ligands_with_charges_guessed_from_their_bond_lengths": {"C7H15N2O": "CCN(C)C([O-])=NC(C)C, bound by 1 N and 1 O in the start"}, "crystal": "This packing is hypothetical. The start is the measured structure of Hf(C7H15N2O)4 (at 109 K, Pothiraja et al., 2009, doi:10.1039/b821128k; COD 7104313), with its Hf replaced by Zr. A real crystal of the compound, if there is one, may pack or join in another way, which would probably make it less volatile. As it's used here, it's in P2_1/c and is made of molecules, with 4 C28H60N8O4Zr in a primitive cell.", "method": "Plane-wave PAW DFT in VASP 6.6.1, at 520 eV, without spin–orbit coupling. rev-vdW-DF2 relaxed the crystal, with its cell and in its starting symmetry unless a mode at Γ proved clearly unstable, and the free molecule. r²SCAN-D4, r²SCAN+rVV10 and, in all but the dearest crystals, PBE0-D4 are single points on those structures. The compound is taken to stay this crystal and to evaporate whole: melting, other crystal forms, the loss of a ligand and decomposition weren't calculated, so a value doesn't show that it can be sublimed. Each molecule is in a cube that keeps it over 9 Å from its images, with a dipole correction. The crystal's k-mesh is 2×1×1 for its energies, in a primitive cell of 11.1×16.1×19.4 Å, and repeats over at least 10.5 Å for its relaxation. PBE0's exact exchange is cut off at 7 Å in both phases. No larger or smaller molecule was tried in the vapour. Its vibrations weren't calculated, so it has no vapour pressure, and the crystal's stability is untested.", "known_errors": ["In a check against measurements, rev-vdW-DF2 met our marks for enthalpies and temperatures, but missed our mark for changes between like compounds. They're mostly halides, carbonyls, cyclopentadienyls and β-diketonates, with no amide or alkoxide. Some vibrations, single points and gases' shapes were redone after its first scores.", "On 69 measured crystals the enthalpy's mean error was 13% in rev-vdW-DF2, 13% in r²SCAN-D4, 19% in r²SCAN+rVV10 and 11% in PBE0-D4, with biases of +8%, +3%, +17% and +3%. Part of that is the measurements', as two of one compound differ by 13% on average, in the 39 that have several. In rev-vdW-DF2 the change between 92 like pairs was off by 14 kJ/mol (81% of its mean size), with the right sign in 40 of the 53 changes of 10 kJ/mol or more.", "On 29, the kelvins at which a measured pressure is reached were off by 8%, 12%, 8% and 12%, in that order of methods, and the pressures by a mean 1.0, 1.6, 1.0 and 1.7 powers of ten. For the 16 metal-organics, hypothetical packings included, log10 of the calculated pressure over the measured one averaged +1.2, +1.9, +0.1 and +2.4, and 9 M(acac)3's entropies of sublimation were 12 to 20% too high, which r²SCAN+rVV10's high enthalpies offset.", "Hypothetical packings were off by 24% in 25 enthalpies and 15% in 6 temperatures, in rev-vdW-DF2. The worst temperature, ZrBr4's, was off by -44%.", "A second DFT program, our DFT code, repeated 44 early crystals' static energies on the same structures. It differed by a mean 1.5% in r²SCAN+rVV10, but was always lower in rev-vdW-DF2: by 4 to 7% for compounds with carbon, and by up to 18% for halides.", "In small crystals, 680 eV (six tested) or finer grids (five) moved the static energies by 0.6% at most. Another 3 Å on the least vacuum and the mesh's least repeat (eleven) moved them by up to 0.3%, or 2% in SbI3. A larger cell for the vibrations moved six crystals' entropies by up to 1.6%, and their lowest optical modes by up to 7%, but in 39 whose first cell had forces of over 0.04 eV/Å it moved the entropy by up to 6%, and in 17 of those a low mode by 10 to 58%. ", "For a random 30 early molecules of over 35 atoms, a longer search of the gas's shapes, from another seed, gained at most 0.6 kJ/mol (0.3% of the static energy). "], "spin": {"net_unpaired_electrons": "0", "about": "No other spin of the crystal's own molecule was calculated."}, "sublimation": [{"change": "Zr(C7H15N2O)4, crystal → Zr(C7H15N2O)4, gas", "static_energy_kJ_per_mol": {"rev-vdW-DF2": 181.6, "r²SCAN-D4": 157.0, "r²SCAN+rVV10": 188.4, "PBE0-D4": 145.4, "range": "43.0 kJ/mol, 26% of their mean size"}, "enthalpy_at_298_K_kJ_per_mol_guessed_as_2RT_less": {"rev-vdW-DF2": 176.7, "r²SCAN-D4": 152.1, "r²SCAN+rVV10": 183.4, "PBE0-D4": 140.4, "range": "43.0 kJ/mol, 26% of their mean size"}}], "parts_of_the_first_static_energy_kJ_per_mol": {"parting_the_rigid_molecules_in_rev-vdW-DF2": 196.3, "their_relaxing_in_the_gas_in_rev-vdW-DF2": -14.6, "the_D4_term_of_r²SCAN-D4": 109.9, "the_D4_term_of_PBE0-D4": 168.1}, "in_rev-vdW-DF2": {"mean_bonds_Å": {"relaxed_crystal": {"Zr–O": 2.219, "Zr–N": 2.302}, "gas": {"Zr–O": 2.211, "Zr–N": 2.308}}, "crystal": {"density_g_per_cm3": 1.287, "short_contacts_between_molecules_Å": {"N···H": 2.52, "H···H": 2.11, "O···H": 2.48}, "space_group": "P2_1/c", "hall_symbol": "-P 2ybc", "cell_Å_and_degrees": [11.124, 19.439, 17.782, 90.0, 116.987, 90.0], "fractional_sites": "Zr 0.7425 0.8033 0.2455; O 0.7760 0.7765 0.1343; O 0.7161 0.7364 0.3364; O 0.5913 0.8634 0.1370; O 0.8877 0.8425 0.3714; N 0.9740 0.7303 0.1428; N 0.5987 0.6353 0.3113; N 0.4037 0.9196 0.1299; N 0.0195 0.9394 0.4039; N 0.9150 0.7325 0.2585; N 0.5983 0.7115 0.2013; N 0.5801 0.8701 0.2579; N 0.8804 0.8969 0.2601; C 0.9148 0.7407 0.0514; C 0.5091 0.5805 0.2606; C 0.3764 0.9383 0.0441; C 0.0669 0.9197 0.4924; C 0.2146 0.7050 0.1775; C 0.5133 0.6437 0.4186; C 0.2003 0.9616 0.1428; C 0.2198 0.9412 0.3756; C 0.1200 0.7267 0.3948; C 0.9577 0.6274 0.3422; C 0.4472 0.7233 0.0513; C 0.6070 0.6228 0.1045; C 0.4952 0.8400 0.3598; C 0.6537 0.9395 0.3859; C 0.8447 0.9306 0.1189; C 0.7987 0.0141 0.2113; C 0.1153 0.7532 0.1880; C 0.6344 0.6324 0.4015; C 0.2821 0.9003 0.1379; C 0.1148 0.9829 0.3893; C 0.0212 0.6873 0.3165; C 0.5182 0.6730 0.1241; C 0.5378 0.8978 0.3184; C 0.8873 0.9543 0.2094; C 0.8903 0.7455 0.1797; C 0.6335 0.6925 0.2806; C 0.5236 0.8844 0.1764; C 0.9311 0.8947 0.3438; H 0.8110 0.7213 0.0207; H 0.9735 0.7126 0.0257; H 0.9129 0.7958 0.0349; H 0.4016 0.5949 0.2321; H 0.5239 0.5360 0.3022; H 0.5339 0.5635 0.2105; H 0.4664 0.9615 0.0440; H 0.2943 0.9762 0.0198; H 0.3466 0.8934 0.0013; H 0.9840 0.8972 0.5014; H 0.1043 0.9659 0.5321; H 0.1496 0.8815 0.5131; H 0.3189 0.7235 0.2146; H 0.1956 0.7015 0.1113; H 0.2070 0.6529 0.1995; H 0.4664 0.6941 0.3939; H 0.5458 0.6430 0.4870; H 0.4359 0.6036 0.3888; H 0.2594 0.9935 0.1988; H 0.1664 0.9949 0.0867; H 0.1096 0.9434 0.1467; H 0.2784 0.9083 0.4308; H 0.2909 0.9755 0.3665; H 0.1712 0.9076 0.3198; H 0.1656 0.7707 0.3780; H 0.2021 0.6927 0.4373; H 0.0663 0.7473 0.4290; H 0.8997 0.6473 0.3740; H 0.0365 0.5922 0.3856; H 0.8886 0.5979 0.2863; H 0.3825 0.7587 0.0652; H 0.3834 0.6954 0.9927; H 0.5215 0.7542 0.0413; H 0.6778 0.6516 0.0887; H 0.5448 0.5892 0.0506; H 0.6671 0.5899 0.1594; H 0.4081 0.8112 0.3128; H 0.4676 0.8608 0.4074; H 0.5793 0.8035 0.3905; H 0.7400 0.9054 0.4220; H 0.6207 0.9638 0.4296; H 0.6876 0.9801 0.3566; H 0.9047 0.8860 0.1177; H 0.8608 0.9728 0.0829; H 0.7381 0.9150 0.0880; H 0.8039 0.0580 0.1735; H 0.8301 0.0320 0.2764; H 0.6931 0.9967 0.1851; H 0.1218 0.8052 0.1642; H 0.1419 0.7594 0.2550; H 0.7117 0.6714 0.4340; H 0.6796 0.5814 0.4252; H 0.3128 0.8674 0.1938; H 0.2180 0.8678 0.0827; H 0.1653 0.0156 0.4457; H 0.0602 0.0185 0.3365; H 0.0768 0.6650 0.2841; H 0.4384 0.6435 0.1303; H 0.4521 0.9336 0.2861; H 0.9922 0.9730 0.2335"}, "gas": {"Zr(C7H15N2O)4": {"search": "The learned potential OrbMol-v2 relaxed 72 shaken starts, with any groups turned, and no other isomer tried. DFT relaxed the shape that it has in the crystal's start, and the potential's lowest. The second ended lower, by 5.7 kJ/mol.", "ligand_atoms_at_bonding_distance": "Zr has 4 N and 4 O", "dipole_D": 0.82, "structure_Å": "Zr -0.073 -0.009 0.097; O -1.085 1.800 -0.707; O -0.965 -1.812 1.009; O 0.916 1.680 1.120; O 0.804 -1.698 -1.012; N -2.513 1.927 -2.512; N -2.637 -1.928 2.566; N 2.478 1.598 2.788; N 2.592 -1.680 -2.439; N -1.676 -0.156 -1.553; N -1.642 0.152 1.782; N 1.643 -0.360 1.603; N 1.499 0.332 -1.563; C -2.594 3.354 -2.193; C -3.199 -1.464 3.827; C 3.735 1.060 3.289; C 2.528 -3.141 -2.394; C -1.080 1.943 -4.567; C -1.725 -4.209 3.079; C 3.039 3.945 2.100; C 2.222 -0.824 -4.758; C -1.594 -1.746 -3.437; C -2.995 -2.209 -1.406; C -2.000 2.514 2.325; C -3.875 1.111 1.354; C 1.245 -1.482 3.764; C 2.101 -2.759 1.749; C 1.806 2.749 -1.813; C 3.738 1.279 -1.114; C -2.448 1.638 -3.952; C -2.730 -3.368 2.293; C 2.232 3.026 3.018; C 3.222 -1.134 -3.643; C -2.451 -1.115 -2.330; C -2.632 1.123 2.255; C 2.107 -1.424 2.495; C 2.453 1.369 -1.950; C -1.766 1.162 -1.620; C -1.778 -1.170 1.810; C 1.703 0.943 1.861; C 1.655 -0.984 -1.701; H -2.825 3.481 -1.129; H -3.405 3.792 -2.793; H -1.656 3.899 -2.399; H -3.426 -2.342 4.448; H -4.135 -0.893 3.693; H -2.477 -0.844 4.378; H 4.367 1.900 3.609; H 4.278 0.517 2.501; H 3.598 0.390 4.156; H 2.131 -3.461 -1.426; H 3.543 -3.543 -2.531; H 1.876 -3.554 -3.187; H -1.073 1.681 -5.637; H -0.298 1.356 -4.060; H -0.820 3.009 -4.477; H -0.700 -3.949 2.783; H -1.885 -5.280 2.877; H -1.825 -4.055 4.166; H 2.852 4.999 2.357; H 4.122 3.764 2.193; H 2.747 3.784 1.053; H 2.745 -0.451 -5.653; H 1.504 -0.057 -4.432; H 1.653 -1.723 -5.041; H -1.173 -0.986 -4.113; H -2.188 -2.455 -4.037; H -0.756 -2.288 -2.973; H -2.162 -2.758 -0.944; H -3.620 -2.914 -1.978; H -3.607 -1.771 -0.602; H -1.150 2.511 3.025; H -2.743 3.246 2.681; H -1.626 2.823 1.340; H -3.605 1.394 0.325; H -4.632 1.821 1.725; H -4.328 0.107 1.320; H 1.252 -0.514 4.291; H 1.617 -2.257 4.455; H 0.203 -1.719 3.503; H 1.093 -2.991 1.376; H 2.439 -3.566 2.418; H 2.780 -2.715 0.884; H 0.921 2.830 -2.460; H 2.527 3.530 -2.105; H 1.478 2.922 -0.779; H 4.479 2.022 -1.454; H 4.191 0.277 -1.178; H 3.508 1.478 -0.056; H -2.707 0.589 -4.132; H -3.233 2.243 -4.435; H -2.578 -3.515 1.217; H -3.763 -3.675 2.531; H 2.471 3.230 4.076; H 1.159 3.206 2.874; H 3.943 -1.892 -3.986; H 3.813 -0.242 -3.395; H -3.326 -0.603 -2.775; H -2.961 0.878 3.279; H 3.150 -1.245 2.806; H 2.725 1.261 -3.018"}}}, "run_times": ["r²SCAN single point on a molecule, to choose its spin, in VASP (101 atoms): 150 s on 32 vCPUs (AMD EPYC).", "rev-vdW-DF2 relaxation of a crystal and its cell in VASP (404 atoms): 5,106 s on 32 vCPUs (AMD EPYC).", "single points on a crystal, up to r²SCAN+rVV10, in VASP (404 atoms): 1,912 s on 32 vCPUs (AMD EPYC).", "single points on a crystal, up to PBE0, in VASP (404 atoms): 9,120 s on 32 vCPUs (Intel Xeon).", "rev-vdW-DF2 single point on a molecule in its crystal's shape, in VASP (101 atoms): 438 s on 32 vCPUs (AMD EPYC).", "a search of a molecule's shapes, with the learned potential OrbMol-v2 (101 atoms): 1,591 s on 8 vCPUs (AMD EPYC).", "rev-vdW-DF2 relaxation of a molecule in VASP, 2 runs (101 atoms): 2,169 to 4,247 s each on 32 vCPUs (AMD EPYC, Intel Xeon).", "single points on a molecule, up to r²SCAN+rVV10, in VASP (101 atoms): 923 s on 32 vCPUs (Intel Xeon).", "single points on a molecule, up to PBE0, in VASP (101 atoms): 2,225 s on 32 vCPUs (AMD EPYC)."]}